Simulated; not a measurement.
{"formula": "Y3Ir2", "space_group": "P-3m1", "property": "relaxed structure and formation energy", "method": {"name": "r²SCAN", "program": "our DFT code", "known_error": "On alloys and other crystals with few anions or none in our tests, it missed measured formation enthalpies by 0.05 eV per atom and volumes by 1.5% on average. Its competing phases and elements may have used any of our builds. Put on one zero, their energies agreed within 0.13 meV per atom in nine of ten, but about one magnetic run in fifty ended in another state."}, "notes": ["A learned potential took the relaxation's first steps, and DFT finished it. No distortion of lower symmetry was looked for, except any that an order of spins or orbitals brings, so the crystal may be unstable against one.", "The values with spin–orbit coupling rest on a further run, with no atom moved. All the others leave it out. In our tests on six compounds, our DFT code and VASP differed by 0.01 eV per atom on average in the coupling's effect on the formation energy.", "The hull is built from a list of measured and predicted phases of these elements, in the same method. Most of those were relaxed by a learned potential and then loosely by DFT, which in a few left the potential's cell as it was.", "In our tests the cohesive energies of 22 transition metals missed by 0.4 eV per atom on average, and a compound carries its elements' errors in proportion.", "The states at the Fermi level are averaged over about 0.1 eV.", "A label such as Y1 counts that element's sites, in the structure's order.", "The formation energy is relative to hcp Y (ferromagnetic in r²SCAN, unlike the real metal; the moments lower that metal by about 40 meV per Y atom) and fcc Ir."], "structure": {"cell": {"a": 4.757, "c": 6.002}, "sites": [["Y", "1a", 0, 0, 0], ["Y", "2d", "1/3", "2/3", 0.3357], ["Ir", "2d", "1/3", "2/3", 0.831]], "relaxed_in": "r²SCAN", "before_relaxation": {"source": "a calculated one from the Alexandria database", "space_group": "P-3m1", "cell": {"a": 4.784, "c": 6.034}, "sites": [["Y", "1a", 0, 0, 0], ["Y", "2d", "1/3", "2/3", 0.3363], ["Ir", "2d", "1/3", "2/3", 0.8303]]}}, "values": {"formation_energy_eV_per_atom": -0.831, "energy_above_hull_meV_per_atom": 14, "cohesive_energy_eV_per_atom": 6.15, "band_gap_eV": 0.0, "states_at_fermi_level_per_eV_per_atom": 0.54, "unenhanced_sommerfeld_coefficient_mJ_per_K2_per_mol_of_atoms": 1.28, "density_g_per_cm3": 9.19, "volume_Å3_per_atom": 23.53, "magnetic_order": "none", "formation_energy_with_spin_orbit_eV_per_atom": -0.809, "band_gap_with_spin_orbit_eV": 0.0, "states_at_fermi_level_with_spin_orbit_per_eV_per_atom": 0.48, "dimensions_of_bonding": 3, "is_polar": false, "nearest_neighbours_Å": {"Y–Ir": 2.92}, "neighbours": {"Y1": "6 Ir at 2.93 Å and 6 Y at 3.41 Å", "Y2": "5 Ir (3 at 2.92, 1 at 2.97 and 1 at 3.03 Å) and 6 Y (3 at 3.38 and 3 at 3.41 Å)", "Ir": "8 Y at 2.92 to 3.03 Å"}, "shortest_distances_of_other_pairs_Å": {"Ir–Ir": 3.41}, "lowest_mixture_of_other_formulas": [{"formula": "Y5Ir3", "space_group": "P4/ncc", "share_of_atoms": 0.533, "formation_energy_eV_per_atom": -0.832, "structure_is_from": "the Materials Project"}, {"formula": "Y4Ir3", "space_group": "R-3m", "share_of_atoms": 0.467, "formation_energy_eV_per_atom": -0.859, "structure_is_from": "Alexandria"}], "energy_above_that_mixture_meV_per_atom": 14}, "measured": ["Measured on Ir2Y3 (I4/mcm): band gap 0 eV (a metal, no gap)."], "notes_on_the_results": {"notes": ["Another structure of this formula, one built by analogy with a form of La₃Ir₂, in space group R-3, lies 6 meV per atom above the crystal.", "Another structure of this formula, one from the Materials Project in space group I4/mcm, lies 8 meV per atom above the crystal.", "No lower state came from starting with parallel spins."]}, "run_times": {"relaxation_and_ground_state": ["The learned potential PET-MAD, first guess at the structure, which DFT may not use (5 atoms): 12 s on 4 vCPUs (Intel Xeon).", "Our DFT code, r²SCAN single point, 5 runs (5 atoms): from 6 s (288 k-points, light settings) to 11 s (864 k-points) on 4 vCPUs (AMD EPYC), summing to 42 s.", "Our DFT code, r²SCAN relaxation (5 atoms, 448 k-points, 6 steps): 18 s on 4 vCPUs (AMD EPYC).", "Our DFT code, r²SCAN single point with band energies (5 atoms, 448 k-points, bands at 227 k-points): 11 s on 4 vCPUs (AMD EPYC).", "Our DFT code, r²SCAN single point with density of states (5 atoms, 144 k-points, 1,152-point k-mesh for the density of states): 5 s on 4 vCPUs (AMD EPYC).", "Our DFT code, r²SCAN+SOC single point with density of states (5 atoms, 144 k-points, 1,152-point k-mesh for the density of states): 7 s on 16 vCPUs (AMD EPYC).", "Together these used 7.7 vCPU-minutes."]}}